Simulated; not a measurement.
{"formula": "Y6Rh2Te3S", "space_group": "C2/m", "property": "plasma frequency and Fermi velocity", "method": {"name": "r²SCAN+rVV10", "program": "The DFT code and BoltzTraP2 26.3.1", "known_error": "In our tests on 28 metals, its plasma frequencies missed the measured ones by 13% in the median and were mostly too high, most of all in the magnets Fe and FeSn, at 1.7 and 2.6 times the measured."}, "notes": ["BoltzTraP2 interpolated the bands from 1459 irreducible k-points. The sums over the Fermi surface are at 300 K, without spin–orbit coupling. The plasma frequency is Drude's, unscreened. All electrons are taken to have one mean free path λ, which isn't calculated. Correlations that make electrons heavier are left out."], "structure": {"cell": {"a": 7.124, "b": 12.346, "c": 7.496, "beta": 108.69}, "sites": [["Y", "4i", 0.2271, 0, 0.2092], ["Y", "8j", 0.2399, 0.3286, 0.2101], ["Rh", "4g", 0, 0.1674, 0], ["Te", "2c", 0, 0, 0.5], ["Te", "4h", 0, 0.3367, 0.5], ["S", "2b", 0, 0.5, 0]], "relaxed_in": "r²SCAN+rVV10", "starting_structure": "a calculated one from the Alexandria database"}, "values": {"plasma_frequency_eV": 2.36, "rms_fermi_velocity_1e5_m_per_s": 3.25, "resistivity_times_mean_free_path_1e-16_ohm_m2": 30.3, "lowest_plasma_frequency_eV": 2.15, "highest_plasma_frequency_eV": 2.7, "resistivity_times_mean_free_path_along_best_axis_1e-16_ohm_m2": 24.9, "resistivity_times_mean_free_path_along_worst_axis_1e-16_ohm_m2": 35.5}, "ground_state": {"method": "r²SCAN+rVV10", "program": "dft", "energy_above_hull_meV_per_atom": 49, "magnetic_order": "none"}, "notes_on_the_results": {"notes": ["The plasma frequency is 2.70 eV at 16° from the normal to the ab plane, 2.19 along b and 2.15 at 16° from a, with a root mean square of 2.36. On their own k-mesh, these sums have 0.53 states per eV and atom at the Fermi level.", "The resistivity times λ is 24.9 × 10⁻¹⁶ Ω m² at 14° from the normal to the ab plane, 32.7 along b and 35.5 at 14° from a, with a harmonic mean of 30.3."]}, "run_times": {"this_property": ["r²SCAN+rVV10 single point with band energies, 7 runs (12 atoms, 160 k-points): from 8 s (bands at 88 k-points) to 2.4 min (bands at 1,459 k-points) on 16 vCPUs, summing to 5.9 min.", "BoltzTraP2, band interpolation and Boltzmann transport, 4 runs (12 atoms, 5 bands): from 3 s (88 irreducible k-points) to 10 s (1,459 irreducible k-points) on 4 vCPUs (AMD EPYC), summing to 19 s.", "Together these used 96 vCPU-minutes."]}}